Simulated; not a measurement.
{"formula": "BiInSn2Te5", "space_group": "Cmc2_1", "property": "Bader charges", "method": {"name": "r²SCAN+rVV10, with Bader's analysis of the density", "program": "our DFT code", "known_error": "In our tests on over 100 crystals, our DFT code's and VASP's mean charges of an element differed by 0.01 e in the median, and by about 0.3 e at most, in perchlorates, where our DFT code's match a calculation with all the electrons."}, "notes": ["Sites are numbered by element in the order of the structure's list, and are given only where an element's atoms differ by 0.05 e or more.", "A Bader charge is not an oxidation state: in a salt it's usually smaller, and in an alloy it also counts how the atoms share the space.", "Our own script averages the atoms' charges, and gives any maximum of the density on a bond between two like atoms of a non-metal or metalloid to those atoms.", "The values leave out spin–orbit coupling.", "The remaining notes are on the crystal's structure and ground state.", "The ground state's band edges weren't searched for again with spin–orbit coupling, so its gap with that may be too wide. The ground state's two gaps alone don't show whether spin–orbit coupling has inverted the bands.", "Without spin–orbit coupling, the gap in r²SCAN+rVV10 of a compound of Pb, Bi or Po can be far wider than the real one, as it is in PbTe and Bi₂Te₃.", "With spin–orbit coupling a gap in r²SCAN+rVV10 is usually too narrow, unless the bands are inverted, so it needn't be nearer the real one than the gap without."], "structure": {"cell": {"a": 4.348, "b": 19.713, "c": 14.19}, "sites": [["Bi", "4a", 0, 0.1991, 0], ["In", "4a", 0, 0.448, 0.3998], ["Sn", "4a", 0, 0.1222, 0.2945], ["Sn", "4a", 0, 0.1415, 0.6443], ["Te", "4a", 0, 0.034, 0.0211], ["Te", "4a", 0, 0.2936, 0.6613], ["Te", "4a", 0, 0.31, 0.3441], ["Te", "4a", 0, 0.3538, 0.9977], ["Te", "4a", 0, 0.4764, 0.7372]], "relaxed_in": "r²SCAN+rVV10", "starting_structure": "a calculated one from the Alexandria database"}, "values": {"mean_charges_e": {"Bi": 0.81, "In": 0.77, "Sn": 0.7, "Te": -0.6}, "charges_of_unlike_sites_e": {"Sn1": 0.73, "Sn2": 0.67, "Te1": -0.57, "Te2": -0.63, "Te3": -0.58, "Te4": -0.62, "Te5": -0.58}, "mean_basin_volumes_Å3": {"Bi": 26.2, "In": 22.8, "Sn": 29.1, "Te": 39.4}}, "ground_state": {"method": "r²SCAN+rVV10", "program": "our DFT code", "energy_above_hull_meV_per_atom": 35, "magnetic_order": "none"}, "run_times": {"this_property": ["Our DFT code, r²SCAN+rVV10 single point with Bader charges (18 atoms, 80 k-points): 43 s on 16 vCPUs (AMD EPYC)."]}}